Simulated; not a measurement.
{"formula": "SrCrSn(PO4)3", "space_group": "R-3", "property": "altermagnetism and spin splitting", "method": {"name": "r²SCAN+U (U = 1 eV on Cr)", "program": "dft", "known_error": "Its classing of a given order agreed with a second analysis for all 137 antiferromagnets in our tests, so it is as sure as the calculated order and structure."}, "notes": ["The values leave out spin–orbit coupling.", "The remaining notes are on the crystal's structure and ground state.", "In our tests on oxides, the gap in r²SCAN with a U missed measured ones by 0.5 eV on average, and was about as often too wide as too narrow.", "r²SCAN+U can choose the wrong magnetic order, or give one to a crystal that really has none."], "values": {"is_altermagnet": false, "largest_spin_moment_within_a_sphere_μB": 2.44}, "structure": {"cell": {"a": 8.344, "c": 22.941}, "sites": [["Sr", "3a", 0, 0, 0], ["Sr", "3b", 0, 0, 0.5], ["Cr", "6c", 0, 0, 0.1511], ["Sn", "6c", 0, 0, 0.352], ["P", "18f", 0.004, 0.2916, 0.7522], ["O", "18f", 0.0174, 0.2145, 0.6924], ["O", "18f", 0.0273, 0.8308, 0.5881], ["O", "18f", 0.0703, 0.8489, 0.1986], ["O", "18f", 0.0706, 0.8629, 0.9049]], "relaxed_in": "r²SCAN+U (U = 1 eV on Cr)", "starting_structure": "a calculated one from the Open Quantum Materials Database"}, "ground_state": {"method": "r²SCAN+U", "program": "dft", "energy_above_hull_meV_per_atom": 3, "magnetic_order": "antiferromagnetic"}, "notes_on_the_results": {"notes": ["In the calculated order, spins are opposed in all of the Cr–Cr pairs at 4.87 Å and in all at 6.93 Å. The real crystal's pattern can be another.", "It isn't an altermagnet, since an inversion takes one spin's atoms to the other's, which makes the two spins' bands the same at every k-point. None of the orders that were searched is one."]}}